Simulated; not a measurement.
{"formula": "C15H16N2S", "space_group": "P-1", "property": "effective masses", "method": {"name": "r²SCAN+rVV10 without spin–orbit coupling or phonons, as the bare bands' conductivity masses, averaged over each edge's carriers at 300 K", "program": "The DFT code and BoltzTraP2 26.3.1"}, "notes": ["A carrier's mass is the harmonic mean over directions.", "The distance to the next band is the least at one k-point, among the states within 0.1 eV of the edge.", "Coordinates of k are in the reciprocal axes of the conventional cell.", "The remaining notes are on the crystal's structure and ground state.", "In a crystal of molecules, the gap in r²SCAN+rVV10 was typically 35 to 45% narrower than by G₀W₀ in our tests."], "caution": "Some of these results are doubtful; see the notes after them.", "values": {"electron_mass_mₑ": 1.7, "electron_masses_by_direction_mₑ": {"at 11° from [01−1]": 0.98, "at 21° from [1−1−1]": 1.9, "at 17° from [111]": 6.0}, "electron_density_of_states_mass_mₑ": 2.0, "effective_density_of_conduction_states_at_300_K_per_cm3": 6.9e+19, "conduction_bottom_at": "zone-boundary point k = (0, 0, 0.5)", "distance_to_the_next_conduction_band_eV": 0.23, "hole_mass_mₑ": 7.7, "hole_masses_by_direction_mₑ": {"at 12° from [1−10]": 3.6, "at 14° from [10−1]": 12, "at 10° from [111]": 36}, "hole_density_of_states_mass_mₑ": 11, "effective_density_of_valence_states_at_300_K_per_cm3": 8.8e+20, "valence_top_at": "zone-boundary point k = (0, 0.5, 0)", "distance_to_the_next_valence_band_eV": 0.0}, "structure": {"cell": {"a": 8.284, "b": 8.803, "c": 9.782, "alpha": 111.75, "beta": 99.16, "gamma": 96.72}, "sites": [["C", "2i", 0.004, 0.4888, 0.2135], ["C", "2i", 0.0167, 0.1261, 0.8473], ["C", "2i", 0.0436, 0.6869, 0.6535], ["C", "2i", 0.0765, 0.113, 0.7191], ["C", "2i", 0.1069, 0.614, 0.7498], ["C", "2i", 0.1268, 0.3438, 0.4045], ["C", "2i", 0.1253, 0.1516, 0.9809], ["C", "2i", 0.1756, 0.5209, 0.2718], ["C", "2i", 0.2363, 0.4484, 0.369], ["C", "2i", 0.2474, 0.1265, 0.7251], ["C", "2i", 0.2906, 0.6505, 0.8144], ["C", "2i", 0.2963, 0.1722, 0.4957], ["C", "2i", 0.2928, 0.632, 0.231], ["C", "2i", 0.2953, 0.1644, 0.9866], ["C", "2i", 0.3565, 0.1522, 0.8597], ["H", "2i", -0.0112, 0.0875, 0.6147], ["H", "2i", 0.0437, 0.4562, 0.8636], ["H", "2i", 0.1165, 0.8886, 0.1598], ["H", "2i", 0.0785, 0.1606, 0.0802], ["H", "2i", 0.1275, 0.7677, 0.6237], ["H", "2i", 0.1197, 0.2872, 0.5903], ["H", "2i", 0.3133, 0.762, 0.3112], ["H", "2i", 0.2433, 0.6279, 0.1192], ["H", "2i", 0.3252, 0.5674, 0.869], ["H", "2i", 0.3295, 0.779, 0.8984], ["H", "2i", 0.3685, 0.4731, 0.4169], ["H", "2i", 0.3616, 0.6392, 0.727], ["H", "2i", 0.3792, 0.184, 0.0912], ["H", "2i", 0.4152, 0.0399, 0.5939], ["H", "2i", 0.4143, 0.5954, 0.2322], ["H", "2i", 0.4887, 0.1611, 0.8624], ["N", "2i", 0.1834, 0.2724, 0.5074], ["N", "2i", 0.3178, 0.1025, 0.5978], ["S", "2i", 0.41, 0.1305, 0.3618]], "relaxed_in": "r²SCAN+rVV10", "starting_structure": "a measured one from the Crystallography Open Database"}, "ground_state": {"method": "r²SCAN+rVV10", "program": "dft", "energy_above_hull_meV_per_atom": 146, "magnetic_order": "none"}, "notes_on_the_results": {"notes": ["A check of the slopes at some points suggests that the interpolation makes the holes about 9% too heavy.", "The remaining notes are on the crystal's structure and ground state.", "Its volume ends 10% smaller than in the measured structure from which it began. The calculation leaves out thermal and zero-point expansion."], "on_the_method": {"known_error": "We have no test on crystals of molecules or on bands as narrow as its holes', whose masses depend strongly on the functional, and whose real carriers often hop as small polarons."}}, "run_times": {"this_property": ["r²SCAN+rVV10 single point with band energies, 5 runs (68 atoms, 18 k-points): from 26 s (bands at 50 k-points) to 1.8 min (bands at 320 k-points) on 16 vCPUs (Intel Xeon), summing to 5.3 min.", "BoltzTraP2, band interpolation and Boltzmann transport (68 atoms, 7 bands, 574 irreducible k-points): 6 s on 4 vCPUs (AMD EPYC).", "Together these used 85 vCPU-minutes."]}}